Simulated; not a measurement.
{"formula": "CaP2N4", "space_group": "Cc", "property": "shifts of the vibrations at Γ with pressure", "method": {"name": "harmonic modes at Γ, from force constants by perturbation theory in r²SCAN, in cells with 2% less and more volume, with the shape and atoms relaxed", "program": "The DFT code, with our own scripts for the modes and their slopes", "known_error": "In our tests on 14 insulators without moments, half of 62 measured slopes, all under 10 cm⁻¹ per GPa, were met within 0.4, and nine in ten within 1.1."}, "notes": ["A Grüneisen parameter is −d ln ν/d ln V, and a slope is that times the frequency over the bulk modulus, both at zero pressure and 0 K.", "In our tests, two codes' Grüneisen parameters differed by up to 0.15 for lines above 170 cm⁻¹, and mostly by up to 0.4 for those from 90 to 150, and none under 90 was compared. For a line near 90 cm⁻¹ that pressure softens fast, they were −5.9 and −4.4.", "Polar modes are taken at their transverse frequencies.", "The cell's angles change too, so the axes' changes needn't add up to the volume's.", "The remaining notes are on the crystal's structure and ground state.", "The gap in r²SCAN is typically 20 to 30% too narrow, by our tests."], "caution": "The crystal's structure or ground state is in some doubt; see the notes after the results.", "structure": {"cell": {"a": 6.896, "b": 11.502, "c": 5.325, "beta": 129.46}, "sites": [["Ca", "4a", 0, 0.1299, 0], ["P", "4a", 0.0099, 0.4793, 0.1313], ["P", "4a", 0.3095, 0.1853, 0.7864], ["N", "4a", 0.0294, 0.2367, 0.591], ["N", "4a", 0.1848, 0.492, 0.0233], ["N", "4a", 0.2685, 0.0626, 0.9044], ["N", "4a", 0.3978, 0.1561, 0.5649]], "relaxed_in": "r²SCAN", "starting_structure": "a guess, made by putting other elements into another crystal's structure, and relaxing or resizing it with learned potentials"}, "values": {"highest_mode_slope_cm-1_per_GPa": 6.4, "highest_mode_gruneisen_parameter": 0.58, "least_gruneisen_parameter_of_modes_from_50_cm-1": 0.12, "modes": [{"frequency_cm-1": 119, "symmetry": "A″", "allowed_in": "Raman and infrared", "gruneisen_parameter": 5.6, "slope_cm-1_per_GPa": 5.9, "kinetic_energy_and_motion": "Ca 80%"}, {"frequency_cm-1": 133, "symmetry": "A′", "allowed_in": "Raman and infrared", "gruneisen_parameter": 0.9, "slope_cm-1_per_GPa": 1.1, "kinetic_energy_and_motion": "N 58%, Ca 27%, P 15%"}, {"frequency_cm-1": 159, "symmetry": "A′", "allowed_in": "Raman and infrared", "gruneisen_parameter": 2.0, "slope_cm-1_per_GPa": 2.8, "kinetic_energy_and_motion": "Ca 68%, N 22%"}, {"frequency_cm-1": 194, "symmetry": "A″", "allowed_in": "Raman and infrared", "gruneisen_parameter": 1.19, "slope_cm-1_per_GPa": 2.0, "kinetic_energy_and_motion": "Ca 78%, N 15%"}, {"frequency_cm-1": 215, "symmetry": "A′", "allowed_in": "Raman and infrared", "gruneisen_parameter": 1.31, "slope_cm-1_per_GPa": 2.5, "kinetic_energy_and_motion": "Ca 70%, N 15%"}, {"frequency_cm-1": 222, "symmetry": "A″", "allowed_in": "Raman and infrared", "gruneisen_parameter": 1.24, "slope_cm-1_per_GPa": 2.5, "kinetic_energy_and_motion": "Ca 53%, N 33%"}, {"frequency_cm-1": 246, "symmetry": "A′", "allowed_in": "Raman and infrared", "gruneisen_parameter": 1.16, "slope_cm-1_per_GPa": 2.5, "kinetic_energy_and_motion": "Ca 48%, N 34%, P 18%"}, {"frequency_cm-1": 259, "symmetry": "A″", "allowed_in": "Raman and infrared", "gruneisen_parameter": 0.96, "slope_cm-1_per_GPa": 2.2, "kinetic_energy_and_motion": "Ca 50%, N 42%"}, {"frequency_cm-1": 285, "symmetry": "A′", "allowed_in": "Raman and infrared", "gruneisen_parameter": 1.0, "slope_cm-1_per_GPa": 2.5, "kinetic_energy_and_motion": "N 47%, P 32%, Ca 21%"}, {"frequency_cm-1": 328, "symmetry": "A″", "allowed_in": "Raman and infrared", "gruneisen_parameter": 0.93, "slope_cm-1_per_GPa": 2.7, "kinetic_energy_and_motion": "N 87%"}, {"frequency_cm-1": 358, "symmetry": "A″", "allowed_in": "Raman and infrared", "gruneisen_parameter": 0.57, "slope_cm-1_per_GPa": 1.8, "kinetic_energy_and_motion": "N 62%, P 31%"}, {"frequency_cm-1": 370, "symmetry": "A′", "allowed_in": "Raman and infrared", "gruneisen_parameter": 0.12, "slope_cm-1_per_GPa": 0.4, "kinetic_energy_and_motion": "N 79%, P 18%"}, {"frequency_cm-1": 394, "symmetry": "A′", "allowed_in": "Raman and infrared", "gruneisen_parameter": 0.38, "slope_cm-1_per_GPa": 1.3, "kinetic_energy_and_motion": "N 71%, P 27%"}, {"frequency_cm-1": 398, "symmetry": "A′", "allowed_in": "Raman and infrared", "gruneisen_parameter": 0.53, "slope_cm-1_per_GPa": 1.9, "kinetic_energy_and_motion": "N 61%, P 34%"}, {"frequency_cm-1": 409, "symmetry": "A″", "allowed_in": "Raman and infrared", "gruneisen_parameter": 0.4, "slope_cm-1_per_GPa": 1.5, "kinetic_energy_and_motion": "N 74%, P 25%"}, {"frequency_cm-1": 447, "symmetry": "A″", "allowed_in": "Raman and infrared", "gruneisen_parameter": 0.32, "slope_cm-1_per_GPa": 1.3, "kinetic_energy_and_motion": "P 50%, N 48%"}, {"frequency_cm-1": 466, "symmetry": "A′", "allowed_in": "Raman and infrared", "gruneisen_parameter": 0.19, "slope_cm-1_per_GPa": 0.8, "kinetic_energy_and_motion": "P 60%, N 39%"}, {"frequency_cm-1": 470, "symmetry": "A″", "allowed_in": "Raman and infrared", "gruneisen_parameter": 0.15, "slope_cm-1_per_GPa": 0.6, "kinetic_energy_and_motion": "P 51%, N 49%"}, {"frequency_cm-1": 506, "symmetry": "A′", "allowed_in": "Raman and infrared", "gruneisen_parameter": 0.16, "slope_cm-1_per_GPa": 0.7, "kinetic_energy_and_motion": "N 77%, P 20%"}, {"frequency_cm-1": 514, "symmetry": "A′", "allowed_in": "Raman and infrared", "gruneisen_parameter": 0.59, "slope_cm-1_per_GPa": 2.7, "kinetic_energy_and_motion": "N 63%, P 37%"}, {"frequency_cm-1": 522, "symmetry": "A″", "allowed_in": "Raman and infrared", "gruneisen_parameter": 0.78, "slope_cm-1_per_GPa": 3.6, "kinetic_energy_and_motion": "N 86%"}, {"frequency_cm-1": 566, "symmetry": "A″", "allowed_in": "Raman and infrared", "gruneisen_parameter": 0.56, "slope_cm-1_per_GPa": 2.8, "kinetic_energy_and_motion": "N 78%, P 22%"}, {"frequency_cm-1": 658, "symmetry": "A′", "allowed_in": "Raman and infrared", "gruneisen_parameter": 0.54, "slope_cm-1_per_GPa": 3.1, "kinetic_energy_and_motion": "N 58%, P 42%"}, {"frequency_cm-1": 672, "symmetry": "A″", "allowed_in": "Raman and infrared", "gruneisen_parameter": 0.2, "slope_cm-1_per_GPa": 1.2, "kinetic_energy_and_motion": "P 54%, N 46%"}, {"frequency_cm-1": 751, "symmetry": "A″", "allowed_in": "Raman and infrared", "gruneisen_parameter": 0.56, "slope_cm-1_per_GPa": 3.7, "kinetic_energy_and_motion": "N 54%, P 46%; stretches P–N"}, {"frequency_cm-1": 770, "symmetry": "A′", "allowed_in": "Raman and infrared", "gruneisen_parameter": 0.54, "slope_cm-1_per_GPa": 3.7, "kinetic_energy_and_motion": "N 87%; stretches P–N"}, {"frequency_cm-1": 771, "symmetry": "A″", "allowed_in": "Raman and infrared", "gruneisen_parameter": 0.78, "slope_cm-1_per_GPa": 5.4, "kinetic_energy_and_motion": "P 63%, N 36%; stretches P–N"}, {"frequency_cm-1": 819, "symmetry": "A″", "allowed_in": "Raman and infrared", "gruneisen_parameter": 0.58, "slope_cm-1_per_GPa": 4.2, "kinetic_energy_and_motion": "N 68%, P 32%; stretches P–N"}, {"frequency_cm-1": 819, "symmetry": "A′", "allowed_in": "Raman and infrared", "gruneisen_parameter": 0.5, "slope_cm-1_per_GPa": 3.7, "kinetic_energy_and_motion": "N 56%, P 44%; stretches P–N"}, {"frequency_cm-1": 852, "symmetry": "A″", "allowed_in": "Raman and infrared", "gruneisen_parameter": 0.52, "slope_cm-1_per_GPa": 3.9, "kinetic_energy_and_motion": "P 57%, N 43%; stretches P–N"}, {"frequency_cm-1": 880, "symmetry": "A″", "allowed_in": "Raman and infrared", "gruneisen_parameter": 0.49, "slope_cm-1_per_GPa": 3.8, "kinetic_energy_and_motion": "N 71%, P 29%; stretches P–N"}, {"frequency_cm-1": 901, "symmetry": "A′", "allowed_in": "Raman and infrared", "gruneisen_parameter": 0.5, "slope_cm-1_per_GPa": 4.0, "kinetic_energy_and_motion": "N 65%, P 35%; stretches P–N"}, {"frequency_cm-1": 907, "symmetry": "A′", "allowed_in": "Raman and infrared", "gruneisen_parameter": 0.77, "slope_cm-1_per_GPa": 6.2, "kinetic_energy_and_motion": "N 69%, P 31%; stretches P–N"}, {"frequency_cm-1": 918, "symmetry": "A′", "allowed_in": "Raman and infrared", "gruneisen_parameter": 0.49, "slope_cm-1_per_GPa": 4.0, "kinetic_energy_and_motion": "N 64%, P 36%; stretches P–N"}, {"frequency_cm-1": 1012, "symmetry": "A″", "allowed_in": "Raman and infrared", "gruneisen_parameter": 0.74, "slope_cm-1_per_GPa": 6.7, "kinetic_energy_and_motion": "N 84%, P 15%; stretches P–N"}, {"frequency_cm-1": 1049, "symmetry": "A″", "allowed_in": "Raman and infrared", "gruneisen_parameter": 0.52, "slope_cm-1_per_GPa": 4.8, "kinetic_energy_and_motion": "N 87%; stretches P–N"}, {"frequency_cm-1": 1071, "symmetry": "A′", "allowed_in": "Raman and infrared", "gruneisen_parameter": 0.72, "slope_cm-1_per_GPa": 6.9, "kinetic_energy_and_motion": "N 80%, P 20%; stretches P–N"}, {"frequency_cm-1": 1137, "symmetry": "A′", "allowed_in": "Raman and infrared", "gruneisen_parameter": 0.64, "slope_cm-1_per_GPa": 6.5, "kinetic_energy_and_motion": "N 85%, P 15%; stretches P–N"}, {"frequency_cm-1": 1231, "symmetry": "A″", "allowed_in": "Raman and infrared", "gruneisen_parameter": 0.58, "slope_cm-1_per_GPa": 6.4, "kinetic_energy_and_motion": "N 91%; stretches P–N"}], "bulk_modulus_GPa": 112, "percent_change_of_axes_for_1_percent_of_volume": {"a": 0.49, "b": 0.5, "c": 0.28}}, "ground_state": {"method": "r²SCAN", "program": "dft", "energy_above_hull_meV_per_atom": 77, "magnetic_order": "none"}, "notes_on_the_results": {"notes": ["A separate calculation of its harmonic spectrum, by frozen waves, found no imaginary mode at its own wavevectors.", "The remaining notes are on the crystal's structure and ground state.", "The crystal lies 77 meV per atom above another structure of this formula, one from our own calculations in space group Ama2."]}, "run_times": {"this_property": ["r²SCAN relaxation in a fixed cell, 9 runs (14 atoms, 245 k-points): from 14 s (3 steps) to 34 s (6 steps) on 16 vCPUs (AMD EPYC), summing to 3.0 min.", "r²SCAN DFPT Γ-point phonons with their ground state, 3 runs (14 atoms, 60 k-points): 27 to 32 s each on 16 vCPUs (Intel Xeon), summing to 87 s.", "Together these used 71 vCPU-minutes."]}}